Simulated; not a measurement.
{"formula": "TiCoPd", "space_group": "C2/m", "property": "orbital make-up of the electronic states", "method": {"name": "r²SCAN, with Löwdin's projections of the states", "program": "our DFT code", "known_error": "In our tests on 61 crystals, our DFT code and VASP agreed within 0.05 eV on a centre and 1 point on a share nine times in ten, but another choice of orbitals often changes a share by 10 to 60% of itself, and typically moves a centre by 0.1 eV, or by 0.3 for an early metal's d and 0.7 for a metal's p."}, "notes": ["Our DFT code projects the states on free atoms' orbitals, made orthogonal by Löwdin's method, and our own script averages over energy, so counts and shares are approximate.", "A shell's centre is the mean energy of the middle 80% of its filled states, over all its element's atoms, and its marks are the means around their 10% and 90% points. Its count includes its share of the bonds, so a formally empty shell has one too.", "Energies are from the Fermi level, and states are counted down to −12 eV, or −17 for Ti 3d. A shell may have gaps between its marks, so its centre is a mean and needn't be a level. Weight in a distant band can pull a mark far out, and the centre too.", "Densities of states are of both spins, and are converged to about 5%, except beside narrow peaks and in dips. Those at the Fermi level are averaged over about 0.1 eV, so beside a steep edge they take in its tail.", "The rest of the states lies in shells that aren't named, such as most elements' outer s, or in no orbital, as between the atoms. Most metals' empty p shells aren't projected on, so their neighbours' counts and shares take in part of that weight.", "The remaining notes are on the crystal's structure and ground state.", "r²SCAN puts the magnetic metals Cr, Fe and Co too low in energy beside many of their compounds, so one that has been made can seem unstable, most of all where that element is among its competing phases.", "r²SCAN can give a metal moments that are too large, or that the real one lacks, and can choose the wrong order."], "values": {"filled_shells": {"Ti 3d": {"electrons_per_atom": 2.9, "centre_eV": -2.2, "lower_mark_eV": -4.7, "upper_mark_eV": -0.4}, "Co 3d": {"electrons_per_atom": 7.7, "centre_eV": -2.49, "lower_mark_eV": -4.3, "upper_mark_eV": -0.9}, "Pd 4d": {"electrons_per_atom": 9.3, "centre_eV": -3.55, "lower_mark_eV": -4.9, "upper_mark_eV": -1.7}}, "states_at_the_fermi_level_per_eV_per_atom": 0.67, "mean_states_per_eV_per_atom_in_ranges_from_the_fermi_level": {"−1.5 to 0 eV": 0.85, "−0.3 to 0 eV": 0.66, "0 to 0.3 eV": 0.61, "0 to 1.5 eV": 0.82}, "shares_at_the_fermi_level_percent": {"Ti 3d": 46, "Co 3d": 22, "Pd 4d": 11, "the rest": 21}, "states_at_the_fermi_level_per_eV_per_atom_of_its_element": {"Ti 3d": 0.92, "Co 3d": 0.44, "Pd 4d": 0.22}}, "structure": {"cell": {"a": 9.137, "b": 3.004, "c": 6.483, "beta": 110.48}, "sites": [["Ti", "4i", 0.0172, 0, 0.2419], ["Co", "4i", 0.3397, 0, 0.9539], ["Pd", "4i", 0.3329, 0, 0.389]], "relaxed_in": "r²SCAN", "starting_structure": "a calculated one from the Alexandria database"}, "ground_state": {"method": "r²SCAN", "program": "our DFT code", "energy_above_hull_meV_per_atom": 51, "magnetic_order": "antiferromagnetic"}, "notes_on_the_results": {"notes": ["Within 1.5 eV of the Fermi level the density of states, per eV and atom and averaged over about 0.1 eV, is highest (1.41) at the upper end of that range. Within 1.5 eV of the Fermi level it is lowest (0.50) at +0.50 eV."]}, "run_times": {"this_property": ["Our DFT code, r²SCAN single point with density of states (12 atoms, 12×12×12 k-mesh, 23×23×23 k-mesh for the density of states, spin-polarised): 5.9 min on 16 vCPUs (AMD EPYC)."]}}